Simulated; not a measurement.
{"formula": "Cs3Sr2CaBr9", "space_group": "P-3m1", "property": "Bader charges", "method": {"name": "r²SCAN+rVV10, with Bader's analysis of the density", "program": "our DFT code", "known_error": "In our tests on over 100 crystals, our DFT code's and VASP's mean charges of an element differed by 0.01 e in the median, and by about 0.3 e at most, in perchlorates, where our DFT code's match a calculation with all the electrons."}, "notes": ["A Bader charge is not an oxidation state: in a salt it's usually smaller, and in an alloy it also counts how the atoms share the space.", "Our own script averages the atoms' charges, and gives any maximum of the density on a bond between two like atoms of a non-metal or metalloid to those atoms.", "The remaining notes are on the crystal's structure and ground state.", "The gap of a halide in r²SCAN+rVV10 is typically 25 to 35% too narrow, by our tests."], "values": {"mean_charges_e": {"Cs": 0.89, "Sr": 1.57, "Ca": 1.55, "Br": -0.82}, "mean_basin_volumes_Å3": {"Cs": 44.3, "Sr": 18.3, "Ca": 13.2, "Br": 44.8}}, "structure": {"cell": {"a": 8.233, "c": 10.091}, "sites": [["Cs", "1a", 0, 0, 0], ["Cs", "2d", "1/3", "2/3", 0.3335], ["Sr", "2d", "1/3", "2/3", 0.8267], ["Ca", "1b", 0, 0, 0.5], ["Br", "3e", 0.5, 0, 0], ["Br", "6i", 0.1624, 0.8376, 0.6612]], "relaxed_in": "r²SCAN+rVV10", "starting_structure": "a calculated one from the Alexandria database"}, "ground_state": {"method": "r²SCAN+rVV10", "program": "our DFT code", "energy_above_hull_meV_per_atom": 29, "magnetic_order": "none"}, "run_times": {"this_property": ["Our DFT code, r²SCAN+rVV10 single point with Bader charges (15 atoms, 100 k-points): 21 s on 16 vCPUs (Intel Xeon)."]}}